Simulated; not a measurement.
{"formula": "C5H6O4", "space_group": "P-1", "property": "electric field gradients and quadrupole couplings", "method": {"name": "r²SCAN+rVV10", "program": "dft", "known_error": "In our tests on 74 crystals, 83 quadrupole couplings of various elements lay typically 10% from the measured ones, and within 25% four times in five, though small ones can be far off."}, "notes": ["The gradients are for atoms at rest. Vzz is the tensor's principal value of largest size. A coupling is the size of eQVzz/h, for the isotope's tabulated quadrupole moment Q (Stone, IAEA, INDC(NDS)-0833, 2021). A site's number counts its element's sites in the structure's order.", "Our tests had no ²H. Where water or a CH₃, NH₃ or NH₄ group turns, a measured coupling is an average, and can be far smaller.", "The remaining notes are on the crystal's structure and ground state.", "In a crystal of molecules, the gap in r²SCAN+rVV10 was typically 35 to 45% narrower than by G₀W₀ in our tests."], "caution": "Some of these results are doubtful; see the notes after them.", "structure": {"cell": {"a": 5.488, "b": 6.882, "c": 7.816, "alpha": 91.86, "beta": 68.05, "gamma": 80.61}, "sites": [["C", "2i", 0.0894, 0.4383, 0.1813], ["C", "2i", 0.1046, 0.7964, 0.1324], ["C", "2i", 0.166, 0.6241, 0.2316], ["C", "2i", 0.2716, 0.6319, 0.3602], ["C", "2i", 0.3552, 0.8011, 0.425], ["H", "2i", 0.125, 0.5366, 0.7903], ["H", "2i", 0.1359, 0.3202, 0.2598], ["H", "2i", 0.1981, 0.3891, 0.0338], ["H", "2i", 0.2423, 0.9364, 0.9237], ["H", "2i", 0.3086, 0.4986, 0.4238], ["H", "2i", 0.3894, 0.0702, 0.4104], ["O", "2i", 0.1254, 0.1124, 0.8204], ["O", "2i", 0.3073, 0.8271, -0.0124], ["O", "2i", 0.301, 0.9716, 0.3649], ["O", "2i", 0.4721, 0.7765, 0.5332]], "relaxed_in": "r²SCAN+rVV10", "starting_structure": "a measured one from the Crystallography Open Database"}, "values": {"sites": {"C1": {"Vzz_1e21_V_per_m2": 1.2, "asymmetry": 0.45}, "C2": {"Vzz_1e21_V_per_m2": 3.91, "asymmetry": 0.71}, "C3": {"Vzz_1e21_V_per_m2": 3.38, "asymmetry": 0.52}, "C4": {"Vzz_1e21_V_per_m2": 2.13, "asymmetry": 0.65}, "C5": {"Vzz_1e21_V_per_m2": 3.64, "asymmetry": 0.8}, "H1": {"Vzz_1e21_V_per_m2": 2.73, "asymmetry": 0.02, "isotope": "2H", "quadrupole_coupling_size_MHz": 0.189, "highest_NQR_line_MHz": 0.143}, "H2": {"Vzz_1e21_V_per_m2": 2.8, "asymmetry": 0.04, "isotope": "2H", "quadrupole_coupling_size_MHz": 0.194, "highest_NQR_line_MHz": 0.147}, "H3": {"Vzz_1e21_V_per_m2": 2.76, "asymmetry": 0.03, "isotope": "2H", "quadrupole_coupling_size_MHz": 0.191, "highest_NQR_line_MHz": 0.145}, "H4": {"Vzz_1e21_V_per_m2": 2.55, "asymmetry": 0.14, "isotope": "2H", "quadrupole_coupling_size_MHz": 0.176, "highest_NQR_line_MHz": 0.138}, "H5": {"Vzz_1e21_V_per_m2": 2.71, "asymmetry": 0.09, "isotope": "2H", "quadrupole_coupling_size_MHz": 0.187, "highest_NQR_line_MHz": 0.145}, "H6": {"Vzz_1e21_V_per_m2": 2.07, "asymmetry": 0.2, "isotope": "2H", "quadrupole_coupling_size_MHz": 0.143, "highest_NQR_line_MHz": 0.115}, "O1": {"Vzz_1e21_V_per_m2": -13.2, "asymmetry": 0.29, "Vzz_axis": "at 86° to its shortest bond (to C)", "isotope": "17O", "quadrupole_coupling_size_MHz": 8.19, "highest_NQR_line_MHz": 2.42}, "O2": {"Vzz_1e21_V_per_m2": 12.4, "asymmetry": 0.18, "Vzz_axis": "at 45° to the line to its nearest atom, an H", "isotope": "17O", "quadrupole_coupling_size_MHz": 7.68, "highest_NQR_line_MHz": 2.29}, "O3": {"Vzz_1e21_V_per_m2": 12.2, "asymmetry": 0.25, "Vzz_axis": "at 49° to the line to its nearest atom, an H", "isotope": "17O", "quadrupole_coupling_size_MHz": 7.56, "highest_NQR_line_MHz": 2.24}, "O4": {"Vzz_1e21_V_per_m2": -13.3, "asymmetry": 0.41, "Vzz_axis": "along b", "isotope": "17O", "quadrupole_coupling_size_MHz": 8.25, "highest_NQR_line_MHz": 2.4}}}, "ground_state": {"method": "r²SCAN+rVV10", "program": "dft", "energy_above_hull_meV_per_atom": 173, "magnetic_order": "none"}, "notes_on_the_results": {"notes": ["By Löwdin's projections, O1's p orbital along the axis of Vzz holds 1.80 electrons, and the two across it 1.49 each on average; O2's p orbital along the axis of Vzz holds 1.36 electrons, and the two across it 1.72 each on average; O4's p orbital along the axis of Vzz holds 1.81 electrons, and the two across it 1.49 each on average. These counts move charge from anions to cations, so they compare only between sites with like neighbours, and to about 0.03 electron. In our tests such counts followed large changes of a gradient, but not always those of about 10%.", "Where the asymmetry is near 1, Vzz's sign and axis say little.", "The remaining notes are on the crystal's structure and ground state.", "Its volume ends 10% smaller than in the measured structure from which it began. The calculation leaves out thermal and zero-point expansion.", "Learned potentials relaxed some other structures of this formula and put them higher, and DFT didn't calculate them, so one may still be lower."]}, "run_times": {"this_property": ["r²SCAN+rVV10 single point with electric field gradients (30 atoms, 168 k-points): 15 s on 16 vCPUs (Intel Xeon).", "r²SCAN+rVV10 single point (30 atoms, 168 k-points): 11 s on 16 vCPUs (AMD EPYC).", "Together these used 6.9 vCPU-minutes."]}}